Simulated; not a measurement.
{"fragment": "CH3", "formula": "CH3", "covered_by": "acac*, 4 in the cell, or 2.2 a nm²", "abbreviations": {"acac": "acetylacetonate, C5H7O2"}, "face": "θ-CuAl₂(001)", "about": "Part of a network of reactions for the thermal atomic layer deposition of CuAl2 on itself. The slab was cut from the crystal at rev-vdW-DF2's lattice (a = 6.044, c = 4.870 Å), and is 7.1 Å thick, with its lowest 55% of atoms held and Al outermost. In rev-vdW-DF2 it had the lowest surface energy of 29 endings of 9 low-index faces that aren't polar, each in its smallest cell, at chemical potentials midway between those of the film's equilibria with its two neighbouring solids. In rev-vdW-DF2's tests of this slab with Cl, CO and an adatom, a finer k-mesh than the energies' moved an energy of adsorption by up to 0.07 eV (5.8%), a wider cell (where the site was the same) by 0.02 eV (1.8%), and more held layers by 0.10 eV (8.0%), where the percentages are of those energies' mean size. The film is taken to be this form of the crystal, though it may grow in another, or be amorphous.", "method": "Plane-wave PAW DFT in our DFT code. rev-vdW-DF2 made the structures and vibrations, from starts that learned potentials proposed, and r²SCAN+rVV10, optB88-vdW and RPBE are single points on those structures. optB88-vdW is close kin to rev-vdW-DF2, so their agreement shows little. RPBE has no dispersion, so it binds large fragments too weakly, to the slab and to each other. A star marks what is adsorbed. Energies are electronic, with no zero-point energy unless they say so. PET-MAD ran with D3 dispersion. The slab is Al80Cu30, with its lowest 60 atoms held, in a cell of 1.83 nm² by 25 Å, with a dipole correction. Its k-mesh is 2×2 shifted for structures and 3×3 for energies, which are extrapolated from a Gaussian smearing of 0.2 eV. Each energy had a search for lower electronic states. rev-vdW-DF2's also tested for a magnet, and the other methods have spin only where it found one. In a bond or a structure the slab's atoms are marked (s) and the layer's (l), and z is from the slab's highest atom under the layer alone. Atoms count as bonded within 1.22 times the sum of their covalent radii plus 0.1 Å, and hollows of different stacking aren't told apart. Wavenumbers are with the slab held still, so by the reduced mass the stretch of a bond to one of its atoms is too low, by up to about half where that atom is much the lighter. The layer is held still too, so the stretch of a heavy atom's bond to one of its light atoms can be several times too low. The layer's copies are spectators, and whatever the equation names is added to them. Every structure has that same count, which stay whole on the slab but are arranged anew, and its energy is taken against the layer alone, as its own search arranged it, which needn't be the lowest way. What is added can squeeze the spectators into the rest of a small cell, which can cost more than on a wide face at this coverage. Only a metal atom that is added, bare or in a complex, may bond to spectators, and not if one of its ligands is their like. Any other bond to one counts as another species, and so as another step. Whether such a layer would form, or last at a process's temperature, isn't tested here.", "the_layer_alone_in_rev-vdW-DF2": {"copies_by_their_bonds": {"C to 1 Al; O to 1 Al; O to 2 Al": 4}}, "known_errors": ["Against 9 binding energies of H, O and small molecules on Ru, Rh and Ir, derived from measurements, the mean absolute error was 0.33 eV (29% of the mean size) in rev-vdW-DF2, 0.49 (43%) in r²SCAN+rVV10, 0.33 (29%) in optB88-vdW and 0.29 (25%) in RPBE. In rev-vdW-DF2, all of them were too strong. RPBE's error is mostly that of NH₃ and two alkanes, which it binds too weakly or not at all. In rev-vdW-DF2, 7 differences between them of over 0.2 eV (0.61 on average) were 25% off, and 100% had the right sign. So rev-vdW-DF2 missed our pass mark (0.2 eV and 25%, with differences under 50% off and 85% right in sign). Trends between faces are barely tested. No measured case had a halogen, a precursor or a large ligand, or was on Mo or a compound.", "That check is of clean faces. Among spectators only two values were checked, water's binding among O on Ru and CO's barrier to burning among O on Rh (with 0.44 of a layer, against the measured 0.5), and the mean absolute error was 0.18 eV (20% of the mean size) in rev-vdW-DF2, 0.33 (37%) in r²SCAN+rVV10, 0.18 (21%) in optB88-vdW and 0.27 (30%) in RPBE. These are too few for a pass.", "A lower arrangement may exist. A fragment that is no step's reactant has seldom had such a start.", "Of 161 random states and tops on covered faces, a search twice as long from another seed found one lower by over 0.1 eV for 29 (18%), by 1.12 eV at most, and only a higher one for 25. It found one for 1 of the 2 that had none.", "In 14 random cases with no spin in the narrower cells, VASP's r²SCAN+rVV10 gave the saddles' heights over their two ends within 0.008 eV of this program's on average (1.0% of their mean size), and 0.04 eV at worst."], "search": "The learned potential PET-MAD relaxed 66 starts, and then 32 changes to the lowest. Some were set aside, as a spectator broke up (15 starts); it bonded to a spectator (1 start). Another learned potential relaxed the lowest again. DFT relaxed 4 of the proposed structures.", "reaction": "CH3(g) → CH3*", "its_energy_eV": {"covered": {"rev-vdW-DF2": -2.18, "r²SCAN+rVV10": -2.14, "optB88-vdW": -2.3, "RPBE": -1.29, "range": "1.01 eV, 51% of their mean size (0.16 eV without RPBE)", "signs": "agree"}, "clean": {"rev-vdW-DF2": -2.27, "r²SCAN+rVV10": -2.11, "optB88-vdW": -2.3, "RPBE": -1.95}}, "rise_from_the_clean_face_eV": {"rev-vdW-DF2": 0.09, "r²SCAN+rVV10": -0.04, "optB88-vdW": 0.0, "RPBE": 0.66, "range": "0.70 eV, 354% of their mean size (0.13 eV without RPBE)", "signs": "differ"}, "in_rev-vdW-DF2": {"bonded": "C to 1 Al", "bonded_on_the_clean_face": "C to 1 Al", "bonds_to_the_slab_Å": {"C1–Al(s)": [2.0]}, "own_bonds_Å": {"C1–H2": 1.1, "C1–H3": 1.1, "C1–H4": 1.1}, "bader_charge_e": -0.71, "bader_charges_e": {"C1": -0.67, "H2": -0.02, "H3": -0.0, "H4": -0.02}, "work_function_eV": {"the_layer_alone": 3.61, "with_it": 3.44}, "to_the_nearest_spectators_Å": ["H4–H(l) 2.25", "C1–O(l) 3.02", "H4–H(l) 4.01"], "structure_Å": "C1 0.00 0.00 2.15; H2 0.93 0.53 2.43; H3 -0.85 0.57 2.56; H4 0.01 -0.99 2.63; Al(s) -0.17 -0.24 0.18; H(l) 2.06 -1.58 3.35; O(l) -0.55 2.75 1.03; H(l) 1.18 -4.81 3.00"}, "notes": ["Some of the clean face's values are from a cell of another width."], "notes_on_the_results": {"doubts": ["CH3*, with the layer, moves an atom of the slab by about 0.82 Å, so it doesn't simply lie on the face as that was cut."]}, "run_times": ["a search for a fragment's layers with the learned potential PET-MAD (250 atoms): 6,349 s on 16 vCPUs (AMD EPYC).", "anneals by molecular dynamics, and relaxations with a learned potential, and not DFT (166 atoms): 135 s on one shared H100.", "relaxations with a learned potential, and not DFT, 2 runs (166 to 170 atoms): 3 to 4 s each on one shared H100.", "rev-vdW-DF2 relaxation of a slab in our DFT code, 9 runs (166 to 170 atoms): 133 to 474 s each on 16 vCPUs (AMD EPYC, Intel Xeon).", "rev-vdW-DF2 single point on a slab in our DFT code, with a search for lower electronic states, 4 runs (166 to 170 atoms): 58 to 674 s each on 16 vCPUs (AMD EPYC, Intel Xeon).", "a search for a fragment's poses with the learned potential PET-MAD (114 atoms): 247 s on 16 vCPUs (Intel Xeon).", "a search for a fragment's poses among spectators with the learned potential PET-MAD (170 atoms): 1,052 s on 16 vCPUs (Intel Xeon).", "r²SCAN+rVV10 single point on a slab in our DFT code, with a search for lower electronic states, 2 runs (166 to 170 atoms): 309 to 508 s each on 16 vCPUs (AMD EPYC, Intel Xeon).", "optB88-vdW single point on a slab in our DFT code, with a search for lower electronic states, 2 runs (166 to 170 atoms): 130 to 146 s each on 16 vCPUs (AMD EPYC, Intel Xeon).", "RPBE single point on a slab in our DFT code, with a search for lower electronic states, 2 runs (166 to 170 atoms): 85 to 102 s each on 16 vCPUs (AMD EPYC, Intel Xeon).", "rev-vdW-DF2 force constants of an adsorbate by finite differences in our DFT code (170 atoms): 607 s on 16 vCPUs (AMD EPYC)."]}